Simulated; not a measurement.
{"film": "amorphous InGaZnO₄ of low density (5.53 g/cm³)", "defect": "an oxygen vacancy", "method": "Plane-wave PAW DFT in VASP 6.6.1, with the potentials In_d, Ga_d_GW, Zn, O and H, at 450 eV, in a periodic amorphous cell of about 72 metal atoms, made self-consistent at the one k-point (¼, ¼, ¼). Each run begins with a rough one in PBEsol, which in a charged cell gives a BRMIX warning, as it starts from neutral atoms. Every run is a single point at a structure that r²SCAN relaxed in our DFT code, in a cell that a learned potential had quenched. A defect's structure is a minimum from a search about one site. It needn't be the lowest there, nor its charge the stable one. The cell has one defect for about 100 O, and a uniform background cancels any charge. Its O are matched to the perfect film's by the least movement, which also names any vacant site, and a distance from the defect is from the nearest of that site and its H. r²SCAN and LAK are meta-GGAs, and HSE06 is a screened hybrid. A quadrupole coupling, as NMR sees it, is C_Q = eQV_zz/h, where V_zz is the largest principal value in size of the electric field gradient at the nucleus, with the atoms at rest and no spin. η is that tensor's asymmetry, from 0 to 1, and near 1 the sign of C_Q means little. Q is 2.85783 for ²H, −25.58 for ¹⁷O, 772 for ¹¹⁵In, 107 for ⁷¹Ga and 122 for ⁶⁷Zn, in mb (Pyykkö, Mol. Phys. 116, 1328, 2018), the last good to 8%. The cores are frozen, so their polarisation is left out. The atoms described are any H, any hydroxyl's O, the nearest metal to any H on metal and, where electrons are trapped, the nearby metal or pair of metals whose spheres gain most s electrons in r²SCAN. Beside an H, those must also match the metals that hold the electrons in our DFT code. If that leaves no O or no metal, the most changed one is added, which is that within 4 Å whose 1s level the defect moves most, up or down. In, Ga and Zn count as bonded to O within 2.65, 2.35 and 2.5 Å, and to H within 2.45, 2.2 and 2.25, and H to O within 1.3.", "film's_making": "The film is modelled by 8 cubic, periodic and stoichiometric cells of 168 atoms, with no surface and no hydrogen of their own. A learned potential cooled each from a melt, at 10 K/ps from 1,900 to 700 K, in a swollen box that it then released, which left it less dense, with wider voids. r²SCAN relaxed the cells to zero pressure, though a cube keeps a shear stress of about 1 GPa, and aged them: it put a vacancy (neutral, and +2) or a proton at each O, or a hydride beside each metal atom, relaxed, undid that and relaxed again, and kept any form that was over 0.04 eV lower with no O–O or metal–metal bond. A wider search can still find lower ones. A sputtered or ALD film isn't made so, and its structure may differ.", "known_errors": "Against PySCF's r²SCAN with all electrons in 11 small molecules, the gradients at In, Ga and Zn were on average 10 to 12% too small with the usual potentials, and 2 to 4% with semicore ones, which free the next s and p shells. With either they were about 4% too small at O, and 3% too large at H. In four cells of amorphous InGaZnO₄, semicore potentials raised In's by 10%, Ga's by 9% and Zn's by 4%. No value here is corrected for that. In five defects' cells with the usual potentials, a cutoff of 600 eV or four k-points moved an element's in r²SCAN by under 1% on average. No larger cell was tried, and no second code has repeated a film.", "lab_check": "Against seven measured couplings of Zn, Ga and O in crystalline oxides and hydroxides, r²SCAN's median miss was 20%, which misses our bar of 15%, LAK's 20% and HSE06's 18%. r²SCAN's were 20 to 26% too small at three Ga, 43% at the one Zn, and up to 17% too large at three O. With semicore potentials, which we tried afterwards, its median miss was 18%. We found none at In or H, or in a film.", "series": "Quadrupole couplings: oxygen vacancies in amorphous InGaZnO₄ of low density (5.53 g/cm³)", "cell": {"name": "cell 1, site 145", "atoms_with_no_defect": "In24 Ga24 Zn24 O96", "side_Å": 13.11, "film's_density_g/cm³": 5.53}, "charge": "+2", "metals_about_the_vacant_site_in_the_perfect_film": "In3Ga", "atoms_within_4_Å_of_the_defect_or_described_below,_by_their_numbers_in_this_cell,_xyz_in_Å": "the vacant site: 0.00 0.00 0.00; O 91: -1.59 -0.83 0.04; Ga 28: -1.35 -0.08 -1.59; O 99: 1.56 1.23 0.96; In 13: 0.58 2.27 -0.58; In 8: 2.34 -0.68 -0.02; In 3: -0.58 -2.14 1.26; O 121: 1.90 0.75 -1.68; O 147: -0.77 1.64 -2.01; O 80: 1.45 -2.19 1.12; O 162: -0.29 -1.09 -2.73; O 84: -0.66 -0.75 2.86; In 18: 0.73 0.84 2.87; Zn 48: 1.71 -0.72 -3.01; Zn 51: -3.48 -0.67 0.63; O 106: -1.21 3.47 0.03; O 101: -3.04 0.21 -2.20; O 90: 2.76 -1.94 -1.68; O 158: -0.56 2.40 2.86; O 105: -3.46 1.03 1.68", "about_this_form": ["A wider search in r²SCAN has since found a lower form at this site and charge."], "nuclei": [{"nucleus": "¹⁷O of atom 91", "is": "the most changed O within 4 Å", "neighbours_(and_how_many_O_each_metal_has)": "Ga at 1.81 Å (4 O), Zn at 1.99 Å (4 O), In at 2.06 Å (4 O)", "from_the_defect_Å": 1.8, "in_the_perfect_film": "Zn at 1.91 Å (4 O), Ga at 1.94 Å (5 O), In at 2.06 Å (5 O)", "moved_from_there_Å": 0.93, "in_the_perfect_film_in_r²SCAN": {"C_Q_MHz": 3.29, "η": 0.37}, "C_Q_MHz": {"r²SCAN": 5.28, "LAK": 4.82, "HSE06": 5.52}, "η": {"r²SCAN": 0.55, "LAK": 0.54, "HSE06": 0.57}}, {"nucleus": "¹¹⁵In of atom 3", "is": "the most changed metal within 4 Å", "neighbours": "O at 2.04, 2.06, 2.07 and 2.12 Å; nearest metal Zn at 3.31 Å", "from_the_defect_Å": 2.55, "in_the_perfect_film": "O at 2.06, 2.07, 2.15, 2.19 and 2.32 Å; nearest metal Ga at 3.13 Å", "moved_from_there_Å": 0.28, "in_the_perfect_film_in_r²SCAN": {"C_Q_MHz": -300, "η": 0.26}, "C_Q_MHz": {"r²SCAN": -199, "LAK": -196, "HSE06": -214}, "η": {"r²SCAN": 0.95, "LAK": 0.96, "HSE06": 0.95}}], "other_atoms_within_4_Å": {"columns": "the atom (and its neighbours), its distance from the defect in Å, C_Q in MHz in the perfect film in r²SCAN, the same here in r²SCAN, LAK and HSE06, and η here in r²SCAN", "rows": ["Ga 28 (4 O, was 5 O) 2.09 16.7 14.2 14.2 14.9 0.50", "O 99 (In3Zn) 2.21 2.55 -2.39 -2.20 -2.53 0.17", "In 13 (5 O, was 6 O) 2.42 196 190 188 201 0.36", "In 8 (5 O, was 6 O) 2.43 -169 223 218 234 0.85", "O 121 (In2Zn2) 2.64 -1.98 1.86 1.86 -1.81 0.99", "O 147 (InGaZn, was InGaZn2) 2.70 -0.84 2.98 2.83 3.11 0.66", "O 80 (In2Zn) 2.86 5.77 6.56 6.26 6.70 0.34", "O 162 (Ga2Zn) 2.95 4.62 4.77 4.37 4.96 0.39", "O 84 (In3Zn) 3.03 -1.72 1.68 1.53 1.82 0.91", "In 18 (5 O) 3.08 228 -214 -213 -230 0.03", "Zn 48 (5 O, was 4 O) 3.54 -21.8 -26.1 -26.7 -27.3 0.32", "Zn 51 (4 O) 3.60 -14.0 13.5 13.8 13.8 0.72", "O 106 (In3Zn) 3.68 -1.29 -0.94 -0.96 -1.03 0.37", "O 101 (InGaZn) 3.76 4.01 4.04 3.74 4.20 0.34", "O 90 (InGaZn) 3.77 5.53 5.54 5.11 5.71 0.69", "O 158 (In2Zn) 3.77 4.60 4.49 4.14 4.71 0.69", "O 105 (In2GaZn) 3.98 2.92 2.69 2.39 2.88 0.60"]}, "run_times": ["r²SCAN ground state, with core levels and field gradients, in VASP, 2 runs (167 to 168 atoms): 1,008 to 1,019 s each on 16 vCPUs (AMD EPYC).", "LAK ground state, with core levels and field gradients, in VASP (167 atoms): 709 s on 16 vCPUs (Intel Xeon).", "HSE06 ground state, with core levels and field gradients, in VASP (167 atoms): 2,534 s on 16 vCPUs (AMD EPYC)."]}